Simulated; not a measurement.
{"step": "MoO(OH)Cl2* + H* → MoOCl2* + H2O*", "face": "hexagonal MoSi₂(10-11)", "about": "Part of a network of reactions for the thermal atomic layer deposition of MoSi2 on itself. The slab was cut from the crystal at rev-vdW-DF2's lattice (a = 4.612, c = 6.600 Å), and is 6.8 Å thick, with its lowest 45% of atoms held and Si outermost. In rev-vdW-DF2 it had the lowest surface energy, by only 0.7%, of 24 endings of 6 low-index faces that aren't polar, each in its smallest cell, at chemical potentials midway between those of the film's equilibria with its two neighbouring solids. In rev-vdW-DF2's tests of this slab with Cl, CO and an adatom, a finer k-mesh than the energies' moved an energy of adsorption by up to 0.02 eV (1.5%), a wider cell (where the site was the same) by 0.02 eV (1.3%), and more held layers by 0.03 eV (2.0%), where the percentages are of those energies' mean size. The solid MoSi2 of a cycle's reactions is the usual form, against which this one's static energy is +0.028 eV an atom in rev-vdW-DF2. The film is taken to be this form of the crystal, though it may grow in another, or be amorphous.", "method": "Plane-wave PAW DFT in our DFT code. rev-vdW-DF2 made the structures and vibrations, from starts that learned potentials proposed, and r²SCAN+rVV10, optB88-vdW and RPBE are single points on those structures. optB88-vdW is close kin to rev-vdW-DF2, so their agreement shows little, and RPBE has no dispersion, so it binds large fragments too weakly. A star marks what is adsorbed. Each fragment is alone in its cell on a clean face, where a film that grows is crowded and rough. Energies are electronic, with no zero-point energy unless they say so. The slab is Mo18Si42, with its lowest 27 atoms held, in a cell of 1.07 nm² by 22.5 Å, with a dipole correction. Its k-mesh is 2×2 shifted for structures and 3×3 for energies, which are extrapolated from a Gaussian smearing of 0.2 eV. Each energy had a search for lower electronic states. rev-vdW-DF2's also tested for a magnet, and the other methods have spin only where it found one. Wavenumbers are with the slab held still, so by the reduced mass the stretch of a bond to one of its atoms is too low, by up to about half where that atom is much the lighter. Reactants and products are each at their lowest found, and apart, from runs that aren't among those timed here. Atoms count as bonded within 1.22 times the sum of their covalent radii plus 0.1 Å, and hollows of different stacking aren't told apart.", "search": "The learned potential PET-MAD began 18 scans and 40 guesses with the bonds half made, and refined the lowest, which it also tried at 24 other places. Another learned potential climbed from 32 copies of the lowest tops. DFT tried 2 of the lowest paths, and a lower one may exist. Moves between sites and conformers are taken to be faster than the step. One calculator jumped between all these structures, which is the likely cause of any warning on its trajectory's energy.", "known_errors": ["Against 15 barriers of small molecules on Ru, Rh, Ir and NiAl, derived from measurements (three are those of functionals that match molecular beams, one of them RPBE), the mean absolute error was 0.41 eV (46% of the mean size) in rev-vdW-DF2, 0.50 (55%) in r²SCAN+rVV10, 0.35 (39%) in optB88-vdW and 0.16 (18%) in RPBE. On average rev-vdW-DF2 put the 7 from the gas 0.56 eV (77%) too low, the 5 splittings on the surface 0.29 eV (31%) too low and the 3 recombinations 0.28 eV (22%) too high. In rev-vdW-DF2, 29 differences between them of over 0.2 eV (0.87 on average) were 58% off, and 86% had the right sign. So rev-vdW-DF2 missed our pass mark (0.2 eV and 25%, with differences under 50% off and 85% right in sign). RPBE met it. Trends between faces are barely tested. No measured case had a halogen, a precursor or a large ligand, or was on Mo or a silicide.", "In all 26 whole reactions that were checked against tabulated enthalpies (of metal halides, carbonyls and RuO₄), all four methods put the way from the gaseous precursor to the film too far uphill, by a mean 1.6 to 1.9 eV a molecule (47% to 57% of the mean size). Their spread doesn't show this error, and how it's shared among the steps is unknown.", "A random 162 steps were searched again on PET-MAD alone, about three times as hard and from another seed. In rev-vdW-DF2 its top was over 0.1 eV lower (about 14% of a typical barrier) in 24, and that much higher in 11. Only 10 of the lower ones were converged saddles that lead to the products, and those were at most 0.5 eV lower.", "As a test of the program alone, VASP made r²SCAN+rVV10 single points on the same structures for 1099 steps of smaller fragments without spin. Its barriers differed from our DFT code's by a mean 0.004 eV (0.6% of their mean size), and by at most 0.03."], "outcome": "The top is a saddle that was converged on DFT's forces, with a negative curvature along its mode. DFT relaxations from its two sides gave the structures before and after it. Those could stop at 0.05 eV/Å, so either may be a shelf and no true minimum.", "top_above_the_reactants_eV": {"rev-vdW-DF2": 1.61, "r²SCAN+rVV10": 1.83, "optB88-vdW": 1.7, "RPBE": 1.61, "range": "0.22 eV, 13% of their mean size (0.22 eV without RPBE)"}, "reaction_energy_eV": {"rev-vdW-DF2": 0.3, "r²SCAN+rVV10": 0.48, "optB88-vdW": 0.36, "RPBE": 0.14, "range": "0.34 eV, 106% of their mean size (0.18 eV without RPBE)", "signs": "agree"}, "rates": {"about": "By transition-state theory, at kT/h over the highest in free energy of the top and the two sides, with no tunnelling, diffusion or count of equivalent paths. Where two fragments meet, a constant is per site, and is to be multiplied by both coverages. The adsorbate's atoms vibrate harmonically on a rigid slab, with imaginary modes and those under 50 cm⁻¹ raised to that, which understates the entropy of what is loosely bound.", "°C": [200, 300, 400], "forward": {"rev-vdW-DF2_zero_point_change_to_the_top_eV": -0.09, "rev-vdW-DF2_prefactor_over_the_top_at_300_°C_per_s": "7.5e+12", "log10_rate_constant_per_s": {"rev-vdW-DF2": [-3.4, -0.5, 1.5], "r²SCAN+rVV10": [-5.7, -2.4, -0.1], "optB88-vdW": [-4.4, -1.3, 0.8], "RPBE": [-3.3, -0.5, 1.5], "range": [2.4, 1.9, 1.6], "range_without_RPBE": [2.3, 1.9, 1.6]}}, "backward": {"rev-vdW-DF2_zero_point_change_to_the_top_eV": -0.19, "rev-vdW-DF2_prefactor_over_the_top_at_300_°C_per_s": "2.1e+12", "log10_rate_constant_per_s": {"rev-vdW-DF2": [0.3, 2.4, 3.9], "r²SCAN+rVV10": [0.0, 2.1, 3.7], "optB88-vdW": [0.1, 2.2, 3.7], "RPBE": [-1.3, 1.1, 2.7], "range": [1.6, 1.3, 1.2], "range_without_RPBE": [0.3, 0.3, 0.2]}}}, "in_rev-vdW-DF2": {"apart": {"MoO(OH)Cl2*": "Mo to 2 Mo and 2 Si; Cl to 1 Si; O to 1 Si; O to 1 Mo and 1 Si", "H*": "H to 1 Mo and 1 Si", "MoOCl2*": "Mo to 2 Mo and 3 Si; Cl to 1 Si; O to 1 Mo and 1 Si", "H2O*": "O to 1 Si"}, "along_the_path": {"before": {"eV_against_the_top_on_the_structures_mesh": -1.15, "parting_Mo1–O4_Å": 2.21, "forming_O4–H7_Å": 2.37, "bonded": "Mo to 2 Mo and 2 Si; O to 1 Si; O to 1 Mo and 1 Si; H to 2 Si"}, "top": {"eV_against_the_top_on_the_structures_mesh": 0.0, "parting_Mo1–O4_Å": 2.3, "forming_O4–H7_Å": 1.23, "bonded": "Mo to 2 Mo and 2 Si; O to 1 Si; O to 1 Mo and 1 Si"}, "after": {"eV_against_the_top_on_the_structures_mesh": -0.96, "parting_Mo1–O4_Å": 3.42, "forming_O4–H7_Å": 0.98, "bonded": "Mo to 2 Mo and 2 Si; Cl to 1 Si; O to 1 Si; O to 1 Mo and 1 Si"}}, "at_the_top": {"bonds_to_the_slab_Å": {"Mo1–Si(s)": [2.41, 2.68], "Mo1–Mo(s)": [2.91, 2.92], "O4–Si(s)": [1.86], "O6–Si(s)": [1.72], "O6–Mo(s)": [2.18]}, "own_bonds_Å": {"Mo1–Cl2": 2.37, "Mo1–Cl3": 2.46, "Mo1–O4": 2.3, "O4–H5": 1.03, "Mo1–O6": 2.05, "O4–H7": 1.23}, "bader_charge_e": -1.63, "bader_charges_e": {"Mo1": 1.19, "Cl2": -0.5, "Cl3": -0.55, "O4": -1.29, "H5": 0.59, "O6": -1.35, "H7": 0.27}, "work_function_eV": {"clean": 5.07, "with_it": 5.55}, "d_band_centre_of_the_bonded_atoms_when_clean_eV": -0.19, "largest_move_of_a_slab_atom_Å": 0.4, "wavenumbers_cm-1": "1235i 48 60 76 120 157 170 187 247 270 312 323 352 367 512 572 640 725 968 1251 2766", "structure_Å": "Mo1 0.00 0.00 0.94; Cl2 1.17 1.69 2.14; Cl3 -0.61 -0.70 3.23; O4 -1.00 -2.07 0.94; H5 -1.30 -2.01 1.92; O6 -1.90 0.65 0.55; H7 -0.30 -3.06 0.73; Mo(s) 0.28 -1.07 -1.75; Mo(s) -1.07 1.73 -1.14; Si(s) 1.42 1.14 -0.64; Si(s) 2.20 -1.32 0.14; Si(s) -1.96 -2.33 -0.63; Si(s) -3.52 0.25 0.11"}}, "run_times": ["a search for a fragment's poses with the learned potential PET-MAD (66 atoms): 493 s on 16 vCPUs (AMD EPYC).", "a search for a step's saddles with the learned potential PET-MAD (67 atoms): 1,320 s on 16 vCPUs (Intel Xeon).", "rev-vdW-DF2 search for a saddle and its ends in our DFT code, with the learned potential PET-MAD choosing the steps, 3 runs (67 atoms): 399 to 1,484 s each on 16 vCPUs (AMD EPYC).", "rev-vdW-DF2 relaxation of a slab in our DFT code (60 atoms): 35 s on 16 vCPUs (Intel Xeon).", "rev-vdW-DF2 single point on a slab in our DFT code, with a search for lower electronic states, 3 runs (60 to 67 atoms): 17 to 321 s each on 16 vCPUs (AMD EPYC, Intel Xeon).", "r²SCAN+rVV10 single point on a slab in our DFT code, with a search for lower electronic states, 2 runs (60 to 67 atoms): 61 to 68 s each on 16 vCPUs (AMD EPYC).", "optB88-vdW single point on a slab in our DFT code, with a search for lower electronic states, 2 runs (60 to 67 atoms): 23 to 101 s each on 16 vCPUs (AMD EPYC, Intel Xeon).", "RPBE single point on a slab in our DFT code, with a search for lower electronic states, 2 runs (60 to 67 atoms): 22 to 34 s each on 16 vCPUs (AMD EPYC, Intel Xeon).", "searches for saddles and their ends with a learned potential, and not DFT (67 atoms): 25 s on one shared H100.", "rev-vdW-DF2 relaxation of a held top in our DFT code, with the learned potential PET-MAD choosing the steps (67 atoms): 94 s on 16 vCPUs (AMD EPYC).", "rev-vdW-DF2 force constants of an adsorbate by finite differences in our DFT code, 2 runs (67 atoms): 209 to 216 s each on 16 vCPUs (AMD EPYC, Intel Xeon)."]}